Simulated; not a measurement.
{"formula": "Na3Bi2MnSe6", "space_group": "P-1", "property": "Bader charges", "method": {"name": "r²SCAN+rVV10, with Bader's analysis of the density", "program": "our DFT code", "known_error": "In our tests on over 100 crystals, our DFT code's and VASP's mean charges of an element differed by 0.01 e in the median, and by about 0.3 e at most, in perchlorates, where our DFT code's match a calculation with all the electrons."}, "notes": ["Sites are numbered by element in the order of the structure's list, and are given only where an element's atoms differ by 0.05 e or more.", "A Bader charge is not an oxidation state: in a salt it's usually smaller, and in an alloy it also counts how the atoms share the space.", "Our own script averages the atoms' charges, and gives any maximum of the density on a bond between two like atoms of a non-metal or metalloid to those atoms.", "The values leave out spin–orbit coupling.", "The remaining notes are on the crystal's structure and ground state.", "Without spin–orbit coupling, the gap in r²SCAN+rVV10 of a compound of Pb, Bi or Po can be far wider than the real one, as it is in PbTe and Bi₂Te₃.", "r²SCAN+rVV10 can choose the wrong magnetic order, or give one to a crystal that really has none."], "values": {"mean_charges_e": {"Na": 0.85, "Bi": 1.18, "Mn": 1.23, "Se": -1.02}, "charges_of_unlike_sites_e": {"Se1": -1.08, "Se2": -0.98, "Se3": -1.01}, "mean_basin_volumes_Å3": {"Na": 9.7, "Bi": 23.2, "Mn": 11.9, "Se": 35.0}}, "structure": {"cell": {"a": 7.031, "b": 7.04, "c": 7.282, "alpha": 80.47, "beta": 71.19, "gamma": 60.7}, "sites": [["Na", "1a", 0, 0, 0], ["Na", "2i", 0.3266, 0.3481, 0.9987], ["Bi", "2i", 0.1611, 0.6648, 0.5006], ["Mn", "1f", 0.5, 0, 0.5], ["Se", "2i", 0.0964, 0.3194, 0.7433], ["Se", "2i", 0.2803, 0.9988, 0.2787], ["Se", "2i", 0.4265, 0.7028, 0.7226]], "relaxed_in": "r²SCAN+rVV10", "starting_structure": "a calculated one from the Alexandria database"}, "ground_state": {"method": "r²SCAN+rVV10", "program": "our DFT code", "energy_above_hull_meV_per_atom": 33, "magnetic_order": "ferromagnetic"}, "notes_on_the_results": {"notes": ["The remaining notes are on the crystal's structure and ground state.", "The crystal's relaxation began in space group C2/m with 12 atoms in the primitive cell, and didn't keep that symmetry."]}, "run_times": {"this_property": ["Our DFT code, r²SCAN+rVV10 single point with Bader charges (24 atoms, 144 k-points, spin-polarised): 6.4 min on 16 vCPUs (Intel Xeon)."]}}